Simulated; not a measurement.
{"step": "MoCl5* + Si* → MoCl4* + SiCl*", "face": "Mo(110)", "about": "Part of a network of reactions for the thermal atomic layer deposition of Mo on itself. The slab was cut from the crystal at rev-vdW-DF2's lattice (a = 3.149 Å), and is 6.7 Å thick, with its lowest 50% of atoms held. In rev-vdW-DF2's tests of this slab with Cl, CO and an adatom, a finer k-mesh than the energies' moved an energy of adsorption by up to 0.03 eV (1.5%), a wider cell (where the site was the same) by 0.02 eV (0.8%), and more held layers by 0.02 eV (0.9%), where the percentages are of those energies' mean size. ", "method": "Plane-wave PAW DFT in our DFT code. rev-vdW-DF2 made the structures and vibrations, from starts that learned potentials proposed, and r²SCAN+rVV10, optB88-vdW and RPBE are single points on those structures. optB88-vdW is close kin to rev-vdW-DF2, so their agreement shows little, and RPBE has no dispersion, so it binds large fragments too weakly. A star marks what is adsorbed. Each fragment is alone in its cell on a clean face, where a film that grows is crowded and rough. Energies are electronic, with no zero-point energy unless they say so. The slab is Mo64, with its lowest 32 atoms held, in a cell of 1.12 nm² by 25 Å, with a dipole correction. Its k-mesh is 2×2 shifted for structures and 3×3 for energies, which are extrapolated from a Gaussian smearing of 0.2 eV. Each energy had a search for lower electronic states. rev-vdW-DF2's also tested for a magnet, and the other methods have spin only where it found one. Reactants and products are each at their lowest found, and apart, from runs that aren't among those timed here. For a metal complex that any cycle doses, a whole silane, H2, O2, O3 and N2O, that is only among the forms in which it lands from the gas.", "search": "The learned potential PET-MAD began 36 scans and 80 guesses with the bonds half made, and refined the lowest.", "known_errors": ["Against 9 binding energies of H, O and small molecules on Ru, Rh and Ir, derived from measurements, the mean absolute error was 0.33 eV (29% of the mean size) in rev-vdW-DF2, 0.49 (43%) in r²SCAN+rVV10, 0.33 (29%) in optB88-vdW and 0.29 (25%) in RPBE. In rev-vdW-DF2, all of them were too strong. RPBE's error is mostly that of NH₃ and two alkanes, which it binds too weakly or not at all. In rev-vdW-DF2, 7 differences between them of over 0.2 eV (0.61 on average) were 25% off, and 100% had the right sign. So rev-vdW-DF2 missed our pass mark (0.2 eV and 25%, with differences under 50% off and 85% right in sign). Trends between faces are barely tested. No measured case had a halogen, a precursor or a large ligand, or was on Mo or a compound.", "In all 26 whole reactions that were checked against tabulated enthalpies (of metal halides, carbonyls and RuO₄), all four methods put the way from the gaseous precursor to the film too far uphill, by a mean 1.6 to 1.9 eV a molecule (47% to 57% of the mean size). Their spread doesn't show this error, and how it's shared among the steps is unknown.", "A random 162 steps were searched again on PET-MAD alone, about three times as hard and from another seed. In rev-vdW-DF2 its top was over 0.1 eV lower (about 14% of a typical barrier) in 24, and that much higher in 11. Only 10 of the lower ones were converged saddles that lead to the products, and those were at most 0.5 eV lower.", "As a test of the program alone, VASP made r²SCAN+rVV10 single points on the same structures for 1099 steps of smaller fragments without spin. Its barriers differed from our DFT code's by a mean 0.004 eV (0.6% of their mean size), and by at most 0.03."], "outcome": "Its barrier is unknown, which doesn't show that the step is slow. The search with the potential found no path from these reactants to these products.", "reaction_energy_eV": {"rev-vdW-DF2": -0.49, "r²SCAN+rVV10": -0.42, "optB88-vdW": -0.57, "RPBE": -0.85, "range": "0.43 eV, 74% of their mean size (0.15 eV without RPBE)", "signs": "agree"}, "run_times": ["a search for a fragment's poses with the learned potential PET-MAD (70 atoms): 334 s on 16 vCPUs (AMD EPYC).", "a search for a step's saddles with the learned potential PET-MAD (71 atoms): 1,717 s on 16 vCPUs (AMD EPYC)."]}